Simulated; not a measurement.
{"formula": "CrRh2Pt8", "space_group": "C2/m", "property": "magnetic moments under pressure", "method": {"name": "r²SCAN, from cells of slightly less and more volume with the shape and atoms relaxed, at 0 K", "program": "dft", "known_error": "In our tests of r²SCAN on three strongly magnetic metals, the net moment's fall with pressure was within 12% of the measured one in two of them, but three times too small in YFe₂, and in 29 crystals whose d ln m/d ln V was 1 or more, another meta-GGA found no magnetic order in half, and typically differed by a factor of two in the rest."}, "notes": ["The values leave out spin–orbit coupling.", "The remaining notes are on the crystal's structure and ground state.", "r²SCAN puts the magnetic metals Cr, Fe and Co too low in energy beside many of their compounds, so one that has been made can seem unstable, most of all where that element is among its competing phases.", "The magnetic orders were compared without spin–orbit coupling, which is strong on Rh, and can change which is lowest.", "r²SCAN can give a metal moments that are too large, or that the real one lacks, and can choose the wrong order."], "values": {"log_moment_slope_with_log_volume": 3.85, "hydrostatic_bulk_modulus_GPa": 243}, "structure": {"cell": {"a": 14.081, "b": 3.897, "c": 6.188, "beta": 105.36}, "sites": [["Cr", "2a", 0, 0, 0], ["Rh", "4i", 0.2741, 0, 0.3686], ["Pt", "4i", 0.0916, 0, 0.4476], ["Pt", "4i", 0.1815, 0, 0.9128], ["Pt", "4i", 0.3644, 0, 0.8167], ["Pt", "4i", 0.4535, 0, 0.2686]], "relaxed_in": "r²SCAN", "starting_structure": "a calculated one from the Alexandria database"}, "ground_state": {"method": "r²SCAN", "program": "dft", "energy_above_hull_meV_per_atom": 8, "magnetic_order": "ferrimagnetic"}, "notes_on_the_results": {"notes": ["With 2% less and more volume (steps of 0.02 in ln V), and the shape and atoms relaxed, in the same magnetic order, the pressure changes by +5.15 and −4.59 GPa, which is a bulk modulus of 243 GPa. Each 1% of volume changes a by 0.35%, b by 0.29% and c by 0.36%, and the angles too.", "The integral of the spin density's size, which is 0.66 μB per atom, changes by −7.68% when squeezed and by +7.71% when stretched, so d ln m/d ln V is 3.85. The net moment changes by −0.361 and +0.368 μB per formula unit."]}, "run_times": {"this_property": ["r²SCAN relaxation in a fixed cell, 9 runs (11 atoms, 600 k-points, spin-polarised): from 22 s to 79 s (both of those: 1 step) on 16 vCPUs, summing to 5.9 min."]}}